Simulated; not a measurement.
{"formula": "Ba2AgBiO6", "space_group": "Fm-3m", "property": "optical response and colour of a metal", "method": {"name": "r²SCAN", "program": "dft", "known_error": "In our tests on 21 metals, its reflectance near 633 nm missed the measured one by 4 percentage points in the median, but by 19 to 28 in copper, TiN and AuAl₂, and in an earlier test by 38 in VN."}, "notes": ["The spectrum is that of independent particles, without local fields or spin–orbit coupling. The free electrons' damping isn't calculated, but taken as 0.1 eV. The transitions between bands are smeared by 0.1 eV, and their lifetimes, which would smooth peaks and dips, are left out.", "A reflectance is a flat surface's at normal incidence, and the colour is that of its mirror reflection in daylight. They and ε are means over polarisations. The film is free-standing and has that mean ε, and the sunlight is AM1.5G. The sphere is far smaller than the wavelength, and a value for a range is a mean over photon energy.", "The lowest plasmon is taken as the first energy at which ε₁ rises through zero with an ε₂ under 2, or under 5 if that zero is sharp. The strongest peak of energy loss can lie far higher."], "caution": "The crystal's structure or ground state is in some doubt; see the notes after the results.", "structure": {"cell": {"a": 8.435}, "sites": [["Ag", "4a", 0, 0, 0], ["Ba", "8c", 0.25, 0.25, 0.25], ["Bi", "4b", 0.5, 0.5, 0.5], ["O", "24e", 0.2506, 0, 0]], "relaxed_in": "r²SCAN", "starting_structure": "a calculated one from the Open Quantum Materials Database"}, "values": {"unscreened_plasma_energy_of_free_electrons_eV": 3.07, "lowest_plasmon_eV": 3.54, "interband_onset_eV": null, "width_of_clear_window_above_plasmon_eV": 0.0, "reflectance_percent": {"450 nm": 37, "550 nm": 34, "633 nm": 37, "650 nm": 38}, "permittivity_at_633_nm": {"ε1": -0.56, "ε2": 6.5}, "interband_ε2": {"0.5 eV": 15, "0.75 eV": 22, "1 eV": 18, "1.25 eV": 8.9, "1.5 eV": 6.9, "2 eV": 6.2, "3 eV": 3.6, "5 eV": 1.4}, "plasmonic_quality_−ε1/ε2_at_633_nm": 0.09, "colour_CIELAB": {"L*": 66, "a*": 2, "b*": -3, "C*": 4}, "sunlight_absorbed_by_an_opaque_piece_percent": 54, "daylight_through_a_10_nm_film_percent": 55, "absorption_of_a_small_sphere_in_water_um2_per_um3": {"400 to 700 nm": 40, "700 to 1350 nm": 15}, "mean_interband_ε2_from_800_to_2500_nm": 15}, "ground_state": {"method": "r²SCAN", "program": "dft", "energy_above_hull_meV_per_atom": 45, "magnetic_order": "none"}, "notes_on_the_results": {"notes": ["The mean ε₁ first rises through zero at 2.15 eV, but with an ε₂ of 6.1 that is too damped to count as a plasmon. The lowest zero that is sharp, or has little loss, is the plasmon at 3.54 eV.", "Up to 8 eV, the mean ε₂ of the transitions between bands has local peaks of 23 at 0.8 eV and 2.3 at 5.1 eV. It is already over 1 at 0.3 eV, the lowest energy that is looked at, so no onset is given. But it falls under 1 higher up. Counting only energies below 5 eV, it stays there longest from 3.93 eV, and that stretch ends at 4.96 eV. It is over 1 at the plasmon, so no clear window, in which it would stay under 1, opens there.", "Between 0.5 and 5 eV, a small sphere of it in water absorbs with its most prominent peak at 3.12 eV, where its cross-section for each volume is 73 μm² per μm³ and ε is −1.3 + 2.9i. The sphere's plasmon needs ε₁ near −3.5 and a small ε₂.", "The remaining notes are on the crystal's structure and ground state.", "By the formula's charges, there are holes on its Ag or its anions, which r²SCAN may spread too far. So the real crystal may have moments or a gap, as most other salts with such holes do in our calculations."]}, "run_times": {"this_property": ["r²SCAN single point with independent-particle optics (10 atoms, 432 k-points, 102 bands, k·p interpolation between the k-points): 38 s on 4 vCPUs (Intel Xeon)."]}}